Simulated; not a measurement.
{"series": "The Si adatom on Co2Si (space group Pnma)", "what_changes": "the face", "about": "These values are gathered from the members' own records, and the series may have further members that aren't given here. A pair of members is compared in the methods that have both. The methods disagree on it if two put it in opposite orders, each by more than any stated margin, and it's otherwise too close to tell if one is within that margin. Signs are counted likewise. A percentage is null where the mean size is within the margin. Agreement between methods doesn't show that they're right.", "quantities": [{"quantity": "its migration barrier in the easiest direction, in eV", "methods_and_checks": ["Plane-wave DFT, on the structures of each member's meta-GGA, which began from a learned potential's search. PBEsol and RPBE are single points. A migration barrier is the highest saddle of the lowest route found on which the defect advances without end, over the lowest form that has the same atoms, which needn't lie on that route. The faces are bare and relaxed, and are ideal cuts unless a note says otherwise. A plane's energy here is the mean of an ideal cut's two sides, so a single face of another plane can be lower. This method missed its lab check. The main method differed from 11 measured barriers of a metal's own adatom, on faces of Al, Cu, Ir, Rh and W, by 22% on average (9 too high), and gave no value for 1 more. Our limit for passing is 20%. Vacancies, formation energies and compounds' faces are unchecked."], "members": [{"member": "(001)"}, {"member": "(010)"}, {"member": "(011)"}, {"member": "(100)"}, {"member": "(101)"}]}, {"quantity": "its activation energy in the easiest direction, with its effective formation from the bulk at the exact composition, in eV", "methods_and_checks": ["Plane-wave DFT, on the structures of each member's meta-GGA, which began from a learned potential's search. PBEsol and RPBE are single points. A migration barrier is the highest saddle of the lowest route found on which the defect advances without end, over the lowest form that has the same atoms, which needn't lie on that route. The faces are bare and relaxed, and are ideal cuts unless a note says otherwise. A plane's energy here is the mean of an ideal cut's two sides, so a single face of another plane can be lower. This method missed its lab check. The main method differed from 11 measured barriers of a metal's own adatom, on faces of Al, Cu, Ir, Rh and W, by 22% on average (9 too high), and gave no value for 1 more. Our limit for passing is 20%. Vacancies, formation energies and compounds' faces are unchecked."], "members": [{"member": "(010)"}, {"member": "(011)"}, {"member": "(101)"}]}]}